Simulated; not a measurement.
{"formula": "LiIn2PuI6", "space_group": "R3", "property": "magnetic ground state among collinear orders", "method": {"name": "r²SCAN+U (U = 1 eV on Pu)", "program": "dft", "known_error": "Our tests don't give its error for the magnetic order of a compound of Np or Pu, and it can choose the wrong order, or give one to a crystal that really has none."}, "notes": ["The moments are spins alone, and a site's is that within a sphere whose radius is about 0.4 of its atom's shortest bond.", "The values with spin–orbit coupling rest on a further run, with no atom moved and the spins started along c. All the others leave it out. A small change in an actinide's spin doesn't show that the coupling matters little.", "The moments on plutonium are the spins alone, without the orbital moment, which opposes the spin and is usually as large or larger. The real moments on plutonium, and their order, may be quite different, or they may vanish. With five 5f electrons plutonium's real moment is about 1 μB at most, and with six it is zero, so a larger spin here doesn't mean a larger real moment."], "caution": "Some of these results are doubtful; see the notes after them.", "structure": {"cell": {"a": 8.355, "c": 20.859}, "sites": [["Li", "3a", 0, 0, 0], ["In", "3a", 0, 0, 0.2088], ["In", "3a", 0, 0, 0.7139], ["Pu", "3a", 0, 0, 0.5062], ["I", "9b", 0.0064, 0.408, 0.2627], ["I", "9b", 0.0106, 0.5962, 0.7593]], "relaxed_in": "r²SCAN+U (U = 1 eV on Pu)", "starting_structure": "a calculated one from the Alexandria database"}, "values": {"magnetic_order": "ferromagnetic", "kind_of_order_is_decided_in_this_method": false, "net_moment_μB_per_formula_unit": 5.0, "magnetisation_T": 0.14, "site_moments_μB": {"Pu": 4.93}, "with_spin_orbit": {"sizes_of_spin_moments_μB": {"Pu": 4.76}, "net_spin_moment_μB_per_formula_unit": 4.86}, "without_it_on_the_same_k_points": {"sizes_of_spin_moments_μB": {"Pu": 4.93}, "net_spin_moment_μB_per_formula_unit": 5.0}, "list_of_orders": [{"order": "spins opposed in half of the Pu–Pu pairs at 8.34 Å and all at 8.45 Å", "energy_meV_per_magnetic_atom": -0.2}, {"order": "spins opposed in all of the Pu–Pu pairs at 8.34 Å and all at 8.45 Å", "energy_meV_per_magnetic_atom": -0.2}, {"order": "spins opposed in none of the Pu–Pu pairs at 8.34 Å and all at 8.45 Å", "energy_meV_per_magnetic_atom": -0.1}, {"order": "spins opposed in half of the Pu–Pu pairs at 8.34 Å and none at 8.45 Å", "energy_meV_per_magnetic_atom": 0.0}, {"order": "parallel spins", "energy_meV_per_magnetic_atom": 0}]}, "ground_state": {"method": "r²SCAN+U", "program": "dft", "energy_above_hull_meV_per_atom": 35}, "notes_on_the_results": {"notes": ["By their coarse meshes of k-points, the list's energies can be several meV off.", "The competing phase LiI in space group P6_3mc has its ions in tetrahedra, and isn't the usual form, which is rock salt.", "The magnetic order is undecided, since the lowest states are too close to rank with confidence. One of them has opposed spins and no net moment, and the values are for another. The spins lie 8.3 Å or more apart and hardly couple, so they would be paramagnetic at all but the lowest temperatures.", "No state is clearly lower than this one, of those found from eight collinear starts. The list's distances and energies, per Pu, are from rougher runs with fewer k-points, on the structure relaxed from parallel spins. With the full k-points, and relaxed only where that promised a gain, the best other state lies 0.2 meV per Pu lower. That is so slight that parallel spins are shown by convention. The gap depends on the order: in r²SCAN+U and on the same k-points, another state, with opposed spins and no net moment, has a gap that is 0.08 eV wider. The list leaves out further states, from +0.1 up.", "An order of the f orbitals strains the crystal by up to 0.3% and shifts atoms by up to 0.01 Å, which is averaged out in the structure that is given.", "The electrons with a U may settle in several states, and this is the lowest that a search found in this cell. The orbitals with a U have less symmetry than the starting structure, and the atoms were free to follow. A run that starts from free atoms' orbitals, with high parallel spins, ends instead in another insulating state. That lies 5 meV per atom above the lowest state that a search of the orbitals finds, with both on a starting guess that a learned potential had relaxed and DFT hadn't."]}}